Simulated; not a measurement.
{"material": "amorphous Ge₃₅Te₃₅Se₃₀", "family": "infrared chalcogenide glasses", "design": {"base": "Ge", "second": "Te", "second_percent": 35, "third": "Se", "third_percent": 30, "fourth": null, "fourth_percent": 0}, "nominal_atomic_percent": {"Ge": 35.0, "Se": 30.0, "Te": 35.0}, "method": "One cell of this glass, which learned potentials quenched from the melt and DFT then relaxed. One cell's values scatter about the glass's. The melts were cooled under a load, which was chosen to bring six trial glasses near their measured densities. So fast a quench leaves more disorder than a real glass has, and the composition may really crystallise or unmix. VASP then calculated the cells in r²SCAN+rVV10 at one k-point, without spin. A learned potential proposes how the ions follow a strain or a field, and directions in which it slides are pinned. That can leave one cell's modulus a fifth too high. The moduli are Voigt's averages, an upper bound. Neighbours are counted within 0.4 Å of the sum of their covalent radii but not across four-membered rings, and their means are over the atoms. The mean bond length averages each kind of bond's median. The formation energy is from the elements' crystals and molecules, with no correction. The electrons' responses are plain r²SCAN's. The spectrum is of independent electrons on a finer mesh, with the empty bands raised by HSE06's shift. Tauc's line is fitted where α is 100,000 to 400,000 per cm. The index is at 1550 nm, from that spectrum alone. The index leaves out the defects' absorption, below the Tauc gap or under 0.25 eV in r²SCAN. A nearly gapless cell's index can be a fifth from the others'.", "check_against_measurements": {"summary": "Against measurements on chalcogenide films and glasses, this method's mean error, and its root-mean-square error in a change, were: density 3% low and 4% (32 cases, and 1 with no value); Young's modulus 14% low and 20% (32 cases); index 7% high and 11% (18 cases); dielectric constant κ 4% high and 24% (8 cases, and 2 with no value); Tauc gap 22% low and 29% (27 cases). Over amorphous materials of all sorts, they were 1% high and 2% for 50 bond lengths, and 1% high and 13% for 53 coordination numbers. Between like materials the Tauc gap did no better than predicting no change. There were too few cases to judge dielectric constant κ. No formation energy or thermal conductivity was compared.", "properties": {"density": {"bar": "met", "least_change_taken_as_resolved": "10%"}, "Young's modulus": {"bar": "missed, with an error in a change of 20%, against a bar of 13% and 44% for predicting no change", "least_change_taken_as_resolved": "22%"}, "refractive index": {"bar": "missed, with an error in a change of 11%, against a bar of 3.5% and 22% for predicting no change", "least_change_taken_as_resolved": "13%"}, "mean bond length": {"bar": "missed, with an error in a change of 2.7% among films, against a bar of 2% and 22% for predicting no change", "least_change_taken_as_resolved": "4%"}, "mean coordination number": {"bar": "missed, with an error in a change of 13% (15% among films), against a bar of 10% and 69% for predicting no change", "least_change_taken_as_resolved": "17%"}}, "failed": {"Tauc gap, between like materials": "an error in a change of 29%, against a bar of 9% and 24% for predicting no change"}}, "atoms_in_the_cell": {"Ge": 35, "Se": 30, "Te": 35}, "density_g_per_cm3": 4.932, "youngs_modulus_gpa": 20.124, "mean_coordination": 2.66, "mean_bond_length_angstrom": 2.536, "formation_energy_ev_per_atom": -0.053, "static_dielectric_constant": 19.506, "refractive_index": 3.598, "tauc_gap_ev": 0.781, "bulk_modulus_gpa": 16.092, "shear_modulus_gpa": 7.79, "electronic_dielectric_constant": 11.559, "hse06_gap_between_levels_at_gamma_ev": 0.946, "failures": [], "structure_from_the_learned_potential": {"cubic_cell_side_angstrom": 14.628, "positions_angstrom": {"Ge": [[1.08, 6.961, 6.971], [10.978, 12.228, 5.126], [5.388, 13.678, 1.146], [14.483, 11.881, 6.709], [6.508, 11.136, 3.39], [3.671, 5.291, 9.06], [13.378, 12.17, 2.785], [6.368, 3.921, 11.39], [4.657, 9.376, 3.057], [1.349, 4.987, 3.415], [6.675, 13.056, 12.4], [9.101, 6.049, 11.976], [7.24, 7.108, 1.576], [11.181, 1.332, 7.396], [0.412, 7.977, 2.299], [0.241, 10.305, 14.439], [12.645, 0.299, 14.535], [6.249, 10.303, 0.063], [9.445, 11.895, 8.957], [11.85, 10.435, 11.379], [5.868, 11.273, 7.026], [7.979, 4.565, 8.432], [7.693, 2.016, 8.42], [13.18, 9.687, 2.561], [3.247, 13.634, 7.625], [2.65, 1.739, 2.475], [3.312, 9.068, 8.85], [3.951, 11.39, 10.88], [9.256, 3.778, 4.973], [13.047, 6.914, 9.063], [0.739, 8.514, 11.098], [5.833, 4.439, 4.832], [12.593, 8.95, 5.726], [2.909, 2.498, 6.221], [10.49, 13.503, 11.976]], "Se": [[3.769, 7.119, 7.371], [8.051, 10.798, 1.52], [3.736, 0.703, 0.62], [12.738, 6.722, 6.441], [3.025, 4.029, 2.003], [8.357, 3.82, 12.619], [11.352, 8.752, 3.692], [6.017, 1.942, 10.213], [3.837, 1.179, 4.477], [12.647, 9.509, 0.248], [11.668, 10.738, 7.078], [10.812, 11.637, 13.315], [6.522, 7.85, 3.723], [13.374, 13.334, 4.939], [11.342, 3.239, 5.927], [4.699, 3.711, 7.134], [0.123, 9.836, 5.311], [6.195, 13.576, 3.344], [4.645, 13.664, 11.452], [10.79, 0.929, 13.157], [6.882, 10.688, 12.46], [7.244, 14.246, 14.354], [8.371, 13.682, 10.784], [6.487, 5.825, 9.86], [5.741, 10.196, 9.144], [0.189, 8.78, 8.735], [2.267, 1.114, 8.051], [4.329, 11.634, 0.506], [2.227, 12.337, 9.293], [1.656, 8.488, 0.323]], "Te": [[7.298, 2.14, 4.889], [3.707, 10.244, 5.785], [13.666, 0.835, 7.516], [9.363, 9.449, 10.649], [7.963, 10.728, 5.594], [10.389, 5.138, 9.489], [13.824, 5.656, 2.08], [13.376, 7.221, 12.102], [0.784, 4.724, 8.721], [9.586, 14.043, 6.565], [4.51, 4.172, 13.181], [14.152, 1.068, 10.868], [0.111, 14.151, 13.2], [10.418, 7.935, 8.608], [0.577, 11.005, 11.967], [5.796, 13.841, 7.33], [7.347, 4.515, 1.742], [3.169, 7.587, 11.252], [2.385, 12.633, 5.282], [7.952, 5.851, 6.135], [10.148, 2.025, 9.724], [9.951, 4.524, 2.569], [5.356, 7.862, 14.578], [0.647, 3.735, 5.666], [11.43, 13.511, 1.716], [10.81, 5.875, 14.126], [2.338, 7.319, 3.947], [2.627, 2.641, 11.879], [0.887, 12.405, 1.329], [9.502, 8.08, 0.53], [11.857, 12.844, 9.857], [13.679, 2.594, 0.695], [0.121, 1.221, 2.864], [0.863, 4.901, 11.754], [13.118, 3.373, 11.953]]}}, "structure_relaxed_by_dft": {"cubic_cell_side_angstrom": 14.67, "positions_angstrom": {"Ge": [[1.119, 6.999, 6.95], [11.083, 12.263, 5.143], [5.403, 13.714, 1.126], [14.572, 11.929, 6.738], [6.492, 11.194, 3.421], [3.693, 5.296, 9.087], [13.432, 12.228, 2.826], [6.329, 3.931, 11.444], [4.618, 9.476, 3.051], [1.35, 4.996, 3.385], [6.694, 13.093, 12.428], [9.055, 6.04, 12.074], [7.247, 7.163, 1.644], [11.186, 1.267, 7.474], [0.415, 8.058, 2.286], [0.259, 10.363, 14.434], [12.74, 0.236, 14.561], [6.272, 10.337, 0.051], [9.351, 11.968, 9.036], [11.83, 10.387, 11.459], [5.864, 11.266, 7.069], [7.951, 4.549, 8.47], [7.658, 1.994, 8.469], [13.209, 9.758, 2.564], [3.287, 13.703, 7.647], [2.706, 1.743, 2.474], [3.32, 9.093, 8.895], [3.961, 11.401, 10.899], [9.314, 3.746, 5.004], [13.097, 6.946, 9.08], [0.748, 8.562, 11.137], [5.902, 4.432, 4.755], [12.662, 8.997, 5.718], [2.911, 2.526, 6.228], [10.52, 13.507, 12.038]], "Se": [[3.828, 7.159, 7.417], [8.049, 10.807, 1.56], [3.802, 0.743, 0.603], [12.852, 6.769, 6.451], [3.066, 4.05, 2.008], [8.32, 3.792, 12.677], [11.385, 8.774, 3.698], [5.969, 1.973, 10.236], [3.859, 1.172, 4.497], [12.731, 9.52, 0.223], [11.766, 10.76, 7.107], [10.808, 11.667, 13.39], [6.419, 7.887, 3.766], [13.425, 13.426, 4.986], [11.385, 3.126, 5.948], [4.682, 3.788, 7.093], [0.143, 9.904, 5.257], [6.202, 13.621, 3.336], [4.648, 13.676, 11.476], [10.898, 0.909, 13.167], [6.963, 10.73, 12.508], [7.277, 14.265, 14.397], [8.399, 13.789, 10.835], [6.48, 5.842, 9.906], [5.753, 10.167, 9.163], [0.214, 8.819, 8.743], [2.338, 1.145, 8.092], [4.334, 11.676, 0.472], [2.266, 12.405, 9.297], [1.691, 8.559, 0.316]], "Te": [[7.371, 2.113, 4.868], [3.7, 10.248, 5.765], [13.681, 0.77, 7.596], [9.357, 9.415, 10.694], [7.954, 10.733, 5.62], [10.388, 5.17, 9.487], [13.828, 5.726, 2.149], [13.423, 7.257, 12.131], [0.76, 4.76, 8.707], [9.612, 14.004, 6.635], [4.416, 4.237, 13.178], [14.136, 1.019, 10.887], [0.214, 14.18, 13.254], [10.41, 7.948, 8.596], [0.553, 11.067, 11.938], [5.835, 13.833, 7.416], [7.408, 4.568, 1.818], [3.18, 7.604, 11.267], [2.404, 12.691, 5.309], [7.958, 5.826, 6.139], [10.121, 2.034, 9.757], [10.029, 4.582, 2.63], [5.423, 7.882, 14.58], [0.655, 3.766, 5.655], [11.473, 13.584, 1.753], [10.81, 5.926, 14.175], [2.4, 7.316, 3.859], [2.59, 2.643, 11.852], [0.875, 12.466, 1.325], [9.511, 8.13, 0.561], [11.855, 12.805, 9.906], [13.752, 2.549, 0.662], [0.173, 1.282, 2.896], [0.827, 4.916, 11.774], [13.163, 3.368, 12.018]]}}, "run_times": ["melt and quench on a learned NEP in LAMMPS, and an anneal on PET-MAD-S 1.6, 6 runs (100 atoms): 1,183 to 1,286 s each on 4 vCPUs (AMD EPYC).", "r²SCAN+rVV10 relaxation in VASP, 6 runs (100 atoms): 531 to 2,215 s each on 16 vCPUs (AMD EPYC, Intel Xeon).", "r²SCAN response to a field in VASP, 4 runs (100 atoms): 1,477 to 8,936 s each on 16 vCPUs (AMD EPYC, Intel Xeon).", "r²SCAN+rVV10 elastic constants in VASP, with no result: 1,610 s on 16 vCPUs (Intel Xeon).", "HSE06 levels in VASP, 4 runs (100 atoms): 222 to 310 s each on 16 vCPUs (AMD EPYC, Intel Xeon).", "r²SCAN optical spectrum in VASP, 4 runs (100 atoms): 619 to 725 s each on 16 vCPUs (AMD EPYC, Intel Xeon).", "r²SCAN+rVV10 force constants in VASP, 3 runs (100 atoms): 318 to 828 s each on 16 vCPUs (AMD EPYC).", "r²SCAN+rVV10 elastic constants in VASP, 5 runs (100 atoms): 626 to 1,199 s each on 16 vCPUs (AMD EPYC, Intel Xeon)."]}